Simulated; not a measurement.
{"formula": "MgCd2ZnSe4", "space_group": "I-4", "property": "electronic permittivity and Born charges", "method": {"name": "HSE06 perturbation theory, with the ions held, on the structure from r²SCAN+rVV10", "program": "dft", "known_error": "In our tests of HSE06 on 19 crystals without moments, the electronic permittivity was typically 2% from the measured one, and at worst 35% too low."}, "notes": ["Those differ slightly, which adds to the error of any difference between the runs, and can by itself fail a check.", "The indices and the reflectance, at normal incidence, hold well below the gap and above the vibrations, and the polarisability is by Clausius and Mossotti's relation. A single permittivity is a mean over directions, and the single index and the reflectance follow from the mean electronic permittivity. The principal indices are listed lowest first, and the birefringence is their spread.", "Tensors have x along a and y in the plane of a and b, and a Born tensor is that of the atom at its site's listed position, with a row for each direction of the field. An element's sites are numbered in the structure's order.", "The structure's stability wasn't tested in HSE06.", "The remaining notes are on the crystal's structure and ground state.", "The gap in r²SCAN+rVV10 is typically 20 to 30% too narrow, by our tests."], "caution": "Some of these results are doubtful; see the notes after them.", "structure": {"cell": {"a": 5.946, "c": 11.843}, "sites": [["Mg", "2a", 0, 0, 0], ["Cd", "2b", 0, 0, 0.5], ["Cd", "2c", 0, 0.5, 0.25], ["Zn", "2d", 0, 0.5, 0.75], ["Se", "8g", 0.2299, 0.2579, 0.8716]], "relaxed_in": "r²SCAN+rVV10", "starting_structure": "a calculated one from the Open Quantum Materials Database"}, "values": {"electronic_permittivity": 5.51, "refractive_index": 2.35, "principal_refractive_indices": [2.338, 2.353, 2.353], "birefringence": 0.015, "reflectance_below_the_gap": 0.162, "electronic_polarisability_Å3_per_formula_unit": 30.0, "electronic_permittivity_tensor": [[5.54, 0, 0], [0, 5.54, 0], [0, 0, 5.47]], "born_charges_e": [{"site": "Mg", "mean": 1.92, "tensor": [[1.88, 0.04, 0], [-0.04, 1.88, 0], [0, 0, 1.98]]}, {"site": "Cd1", "mean": 2.17, "tensor": [[2.09, -0.04, 0], [0.04, 2.09, 0], [0, 0, 2.32]]}, {"site": "Cd2", "mean": 2.18, "tensor": [[2.28, 0.16, 0], [-0.16, 2.28, 0], [0, 0, 1.98]]}, {"site": "Zn", "mean": 2.08, "tensor": [[2.11, -0.18, 0], [0.18, 2.11, 0], [0, 0, 2.02]]}, {"site": "Se", "mean": -2.09, "tensor": [[-2.09, 0.12, -0.08], [0.11, -2.09, 0.06], [-0.05, 0.04, -2.08]]}]}, "ground_state": {"method": "r²SCAN+rVV10", "program": "dft", "energy_above_hull_meV_per_atom": 12, "magnetic_order": "none"}, "notes_on_the_results": {"notes": ["The field's k-mesh was a little too coarse. So HSE06's response is corrected by two thirds of the change that r²SCAN shows from that mesh to a converged one, since HSE06's electronic permittivity changed by about that share in our tests. Uncorrected, the mean electronic permittivity is 5.37."]}, "run_times": {"this_property": ["HSE06 single point (8 atoms, 3×3×3 k-mesh): 17 s on 16 vCPUs (AMD EPYC).", "HSE06 DFPT permittivity and Born charges with their ground state (8 atoms, 3×3×3 k-mesh): 5.5 min on 16 vCPUs (AMD EPYC).", "r²SCAN DFPT permittivity and Born charges with their ground state (8 atoms, 3×3×3 k-mesh): 89 s on 4 vCPUs (AMD EPYC).", "r²SCAN DFPT permittivity and Born charges with their ground state (8 atoms, 75 k-points, 75-point k-mesh for the density and further k-points of its own for the field's response): 2.8 min on 4 vCPUs (Intel Xeon Platinum 8375C).", "Together these used 1.8 vCPU-hours."]}}